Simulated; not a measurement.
{"formula": "VOI2", "space_group": "Immm", "property": "magnetic ground state among collinear orders", "method": {"name": "r²SCAN+U+rVV10 (U = 1 eV on V)", "program": "dft", "known_error": "On oxides and halides with a U in our tests, it told rightly whether a magnet has a net moment or is an antiferromagnet in 158 of 184, missed measured ordered moments by 0.3 μB on average, and gave an order to 10 of 11 that really have none. Its competing phases and elements may have used any of our builds. Put on one zero, their energies agreed within 0.13 meV per atom in nine of ten, but about one magnetic run in fifty ended in another state."}, "notes": ["The moments are spins alone, and a site's is that within a sphere whose radius is about 0.4 of its atom's shortest bond.", "The values with spin–orbit coupling rest on a further run, with no atom moved and the spins started along c. All the others leave it out.", "A U can give moments to a compound with one d electron that really has none, as it does the metal SrVO₃, and VO₂, whose ions really pair."], "caution": "Some of these results are doubtful; see the notes after them.", "structure": {"cell": {"a": 3.616, "b": 3.977, "c": 14.048}, "sites": [["V", "2a", 0, 0, 0], ["O", "2b", 0, 0.5, 0.5], ["I", "4j", 0.5, 0, 0.3615]], "relaxed_in": "r²SCAN+U+rVV10 (U = 1 eV on V)", "starting_structure": "a calculated one from the Open Quantum Materials Database"}, "values": {"magnetic_order": "antiferromagnetic", "kind_of_order_is_decided_in_this_method": false, "net_moment_μB_per_formula_unit": 0.0, "site_moments_μB": {"V": [1.06, -1.06], "O": [0.18, -0.18], "I": [0.11, -0.11]}, "with_spin_orbit": {"sizes_of_spin_moments_μB": {"V": 1.07, "O": 0.18}}, "without_it_on_the_same_k_points": {"sizes_of_spin_moments_μB": {"V": 1.06, "O": 0.18}}, "list_of_orders": [{"order": "the ground state's order (spins opposed in none of the V–V pairs at 3.62 Å, none at 3.98 Å and all at 7.54 Å)", "energy_meV_per_magnetic_atom": -1.2}, {"order": "spins opposed in none of the V–V pairs at 3.62 Å, none at 3.98 Å and half at 7.54 Å", "energy_meV_per_magnetic_atom": -0.7}, {"order": "parallel spins", "energy_meV_per_magnetic_atom": 0}, {"order": "spins opposed in none of the V–V pairs at 3.62 Å, half at 3.98 Å and 3/4 at 7.54 Å", "energy_meV_per_magnetic_atom": 18.6}, {"order": "spins opposed in all of the V–V pairs at 3.62 Å, none at 3.98 Å and half at 7.54 Å (0.8 μB on V)", "energy_meV_per_magnetic_atom": 63}]}, "ground_state": {"method": "r²SCAN+U+rVV10", "program": "dft", "energy_above_hull_meV_per_atom": 90}, "notes_on_the_results": {"notes": ["By their coarse meshes of k-points, the list's energies can be several meV off.", "The crystal's relaxation began in space group C2/m with 4 atoms in the primitive cell, and ended within 0.03 Å of the higher symmetry of space group Immm.", "The magnetic order is undecided, since the lowest states are too close to rank with confidence. One of them has a net moment of 1.0 μB per formula unit, and the values are for another. Spins are parallel out to 7.23 Å, and opposed in all of the V–V pairs at 7.52 Å and in none at 7.95 Å. The spins form alternating (001) layers, 7.0 Å apart. The pairs that O bridges at over 140° are V–O–V at 3.62 Å (180°), all parallel.", "This is the lowest state found from ten collinear starts. The list's distances and energies, per V, are from rougher runs with fewer k-points, on the structure relaxed from parallel spins. With the two compared states relaxed and with the full k-points, this state lies 2.0 meV per V below parallel spins. The list leaves out further states, from +32 up.", "The electrons with a U may settle in several states, and this is the lowest that a search found in this cell.", "The crystal comes out as a metal with its U, which suits insulators: a U favours moments, and an order of charges or orbitals that would open a gap can be missed."]}}